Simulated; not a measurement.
{"formula": "Ca2MgIr2", "space_group": "Immm", "property": "plasma frequency and Fermi velocity", "method": {"name": "r²SCAN", "program": "The DFT code and BoltzTraP2 26.3.1", "known_error": "In our tests on 28 metals, its plasma frequencies missed the measured ones by 13% in the median and were mostly too high, most of all in the magnets Fe and FeSn, at 1.7 and 2.6 times the measured."}, "notes": ["BoltzTraP2 interpolated the bands from 908 irreducible k-points. The sums over the Fermi surface are at 300 K, without spin–orbit coupling. The plasma frequency is Drude's, unscreened. All electrons are taken to have one mean free path λ, which isn't calculated. Correlations that make electrons heavier are left out.", "These are the figures of the magnetic order that is given, and can change much with that order."], "caution": "The crystal's structure or ground state is in some doubt; see the notes after the results.", "structure": {"cell": {"a": 4.367, "b": 5.547, "c": 8.852}, "sites": [["Ca", "4i", 0, 0, 0.3001], ["Mg", "2b", 0, 0.5, 0.5], ["Ir", "4g", 0, 0.2728, 0]], "relaxed_in": "r²SCAN", "starting_structure": "a calculated one, made by putting other elements into a structure from the Materials Project or the Crystallography Open Database and relaxing it with the learned potential PET-OMat"}, "values": {"plasma_frequency_eV": 4.12, "rms_fermi_velocity_1e5_m_per_s": 5.18, "resistivity_times_mean_free_path_1e-16_ohm_m2": 16.6, "lowest_plasma_frequency_eV": 2.78, "highest_plasma_frequency_eV": 5.58, "resistivity_times_mean_free_path_along_best_axis_1e-16_ohm_m2": 9.99, "resistivity_times_mean_free_path_along_worst_axis_1e-16_ohm_m2": 32.9, "spin_polarisation_of_current_percent": 4}, "ground_state": {"method": "r²SCAN", "program": "dft", "energy_above_hull_meV_per_atom": 15, "magnetic_order": "ferromagnetic", "kind_of_order_is_decided_in_this_method": false}, "notes_on_the_results": {"notes": ["The plasma frequency is 5.58 eV along b, 3.47 along a and 2.78 along c, with a root mean square of 4.12.", "The resistivity times λ is 9.99 × 10⁻¹⁶ Ω m² along b, 19.8 along a and 32.9 along c, with a harmonic mean of 16.6.", "The mean plasma frequency is 2.97 eV for the majority spin and 2.86 eV for the minority spin, which add in squares. In these sums the two spins have 0.19 and 0.33 states per eV and atom, with root-mean-square velocities of 6.11 and 4.53 × 10⁵ m/s. With one relaxation time, the current's spin polarisation is 4%, in favour of the majority spin.", "The remaining notes are on the crystal's structure and ground state.", "The magnetic order is undecided, since the lowest states are too close to rank with confidence. DFT often gives a metal weak moments that the real one lacks, so this one's may not be real.", "The moments vanish in a run with spin–orbit coupling, so the magnetic order that is given may exist only without it."]}, "run_times": {"this_property": ["r²SCAN single point with band energies, 5 runs (5 atoms, 960 k-points, spin-polarised): from 13 s (bands at 130 k-points) to 26 s (bands at 313 k-points) on 16 vCPUs (AMD EPYC), summing to 98 s.", "BoltzTraP2, band interpolation and Boltzmann transport, 3 runs (5 atoms, 10 bands): from 14 s (130 irreducible k-points) to 19 s (908 irreducible k-points) on 4 vCPUs (Intel Xeon), summing to 50 s.", "Together these used 29 vCPU-minutes."]}}